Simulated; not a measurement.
{"formula": "Ni8BP2", "space_group": "C2/m", "property": "relaxed structure and formation energy", "method": {"name": "r²SCAN", "program": "dft", "known_error": "On alloys and other crystals with few anions or none in our tests, it missed measured formation enthalpies by 0.05 eV per atom and volumes by 1.5% on average. Its competing phases and elements may have used any of our builds. Put on one zero, their energies agreed within 0.13 meV per atom in nine of ten, but about one magnetic run in fifty ended in another state."}, "notes": ["A learned potential took the relaxation's first steps, and DFT finished it. No distortion of lower symmetry was looked for, except any that an order of spins or orbitals brings, so the crystal may be unstable against one.", "The hull is built from a list of measured and predicted phases of these elements, in the same method. Most of those were relaxed by a learned potential and then loosely by DFT, which in a few left the potential's cell as it was.", "In our tests the cohesive energies of 22 transition metals missed by 0.4 eV per atom on average, and a compound carries its elements' errors in proportion.", "The states at the Fermi level are averaged over about 0.1 eV.", "A label such as Ni1 counts that element's sites, in the structure's order.", "Our list of phases has no other structure of this formula, so none was compared."], "values": {"formation_energy_eV_per_atom": -0.337, "energy_above_hull_meV_per_atom": 63, "cohesive_energy_eV_per_atom": 4.9, "band_gap_eV": 0.0, "states_at_fermi_level_per_eV_per_atom": 0.43, "unenhanced_sommerfeld_coefficient_mJ_per_K2_per_mol_of_atoms": 1.01, "density_g_per_cm3": 8.11, "volume_Å3_per_atom": 10.1, "magnetic_order": "none", "dimensions_of_bonding": 3, "is_polar": false, "nearest_neighbours_Å": {"Ni–B": 2.11, "Ni–P": 2.13}, "neighbours": {"Ni1": "1 B at 2.11 Å, 2 P at 2.31 Å and 8 Ni at 2.39 to 2.77 Å", "Ni2": "1 B at 2.11 Å, 3 P (1 at 2.25 and 2 at 2.31 Å) and 7 Ni at 2.44 to 2.77 Å [NiBP₃ tetrahedron, angles 102 to 129°]", "Ni3": "3 P (1 at 2.13 and 2 at 2.38 Å) and 8 Ni at 2.44 to 2.66 Å [1 more P at 2.97 Å]", "Ni4": "1 P at 2.15 Å, 2 B at 2.16 Å and 5 Ni (1 at 2.36, 2 at 2.39 and 2 at 2.46 Å)", "B": "8 Ni (4 at 2.11 and 4 at 2.16 Å) [BNi₈ cube]", "P": "9 Ni at 2.13 to 2.38 Å"}, "lowest_mixture_of_other_formulas": [{"formula": "Ni3P", "space_group": "I-4", "share_of_atoms": 0.485, "formation_energy_eV_per_atom": -0.438, "structure_is_from": "the Materials Project"}, {"formula": "Ni6BP2", "space_group": "P-62m", "share_of_atoms": 0.273, "formation_energy_eV_per_atom": -0.472, "structure_is_by_analogy": true}, {"formula": "Ni3B", "space_group": "Pnma", "share_of_atoms": 0.242, "formation_energy_eV_per_atom": -0.241, "structure_is_from": "the Materials Project"}], "energy_above_that_mixture_meV_per_atom": 63}, "structure": {"cell": {"a": 12.804, "b": 3.629, "c": 5.053, "beta": 108.95}, "sites": [["Ni", "4i", 0.0915, 0, 0.4297], ["Ni", "4i", 0.1595, 0, 0.9632], ["Ni", "4i", 0.2956, 0, 0.6962], ["Ni", "4i", 0.4753, 0, 0.2057], ["B", "2a", 0, 0, 0], ["P", "4i", 0.3241, 0, 0.3033]], "relaxed_in": "r²SCAN", "before_relaxation": {"source": "a calculated one from the Alexandria database", "space_group": "C2/m", "cell": {"a": 12.946, "b": 3.683, "c": 5.082, "beta": 109.17}, "sites": [["Ni", "4i", 0.0921, 0, 0.428], ["Ni", "4i", 0.1587, 0, 0.9624], ["Ni", "4i", 0.2958, 0, 0.6978], ["Ni", "4i", 0.4756, 0, 0.2068], ["B", "2a", 0, 0, 0], ["P", "4i", 0.3243, 0, 0.3034]]}}, "notes_on_the_results": {"notes": ["Through its 2 P, Ni1 shares edges with 2 Ni, and corners with 12 Ni (Ni–P–Ni 69 to 148°). Through their 3 P, Ni2 and Ni3 each share edges with 4 Ni, and corners with 16 Ni (Ni–P–Ni 64 to 148°). Through its 1 P, Ni4 shares corners with 8 Ni (Ni–P–Ni 67 to 131°). That count leaves out B.", "The formation energy is relative to ferromagnetic fcc Ni, α-rhombohedral B and black P (measured enthalpies usually start from red P or else from white P, which lies higher).", "The relaxed crystal is itself among the listed phases, one from Alexandria.", "No lower state came from starting with parallel spins."]}, "run_times": {"relaxation_and_ground_state": ["The learned potential PET-OMat, first guess at the structure, which DFT may not use (11 atoms): 8 s on 4 vCPUs (AMD EPYC).", "r²SCAN single point, 2 runs (11 atoms): 11 s (336 k-points, light settings) and 13 s (100 k-points, spin-polarised) on 4 vCPUs (AMD EPYC).", "r²SCAN single point, 3 runs (11 atoms): from 8 s (336 k-points, spin-polarised, light settings) to 12 s (800 k-points) on 16 vCPUs (AMD EPYC), summing to 30 s.", "r²SCAN relaxation (11 atoms, 405 k-points, 6 steps): 15 s on 16 vCPUs (AMD EPYC).", "r²SCAN single point with band energies (11 atoms, 432 k-points, bands at 524 k-points): 14 s on 16 vCPUs (AMD EPYC).", "Together these used 18 vCPU-minutes."]}}